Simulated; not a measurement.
{"formula": "TiB", "space_group": "Pnma", "property": "pair of antisites", "of": {"defect": "B and Ti on each other's sites", "charge": 0}, "method": {"name": "r²SCAN supercell, relaxed in a fixed cell", "program": "dft", "known_error": "It wasn't checked against measurement; in seven tests a larger cell changed it by up to 0.34 eV, and may change it by more where the two atoms aren't neighbours or leave their sites."}, "notes": ["Two nearby atoms of unlike elements, from among B and Ti, were exchanged in a supercell of 96 atoms that repeats every 11.0 Å, and all atoms were relaxed in the fixed cell."], "structure": {"cell": {"a": 6.102, "b": 3.048, "c": 4.558}, "sites": [["Ti", "4c", 0.1776, 0.25, 0.1226], ["B", "4c", 0.03, 0.25, 0.5995]], "relaxed_in": "r²SCAN", "starting_structure": "a measured one from the Crystallography Open Database"}, "values": {"energy_to_exchange_two_nearby_atoms_eV": 7.62}, "ground_state": {"method": "r²SCAN", "program": "dft", "energy_above_hull_meV_per_atom": 0, "magnetic_order": "none"}, "notes_on_the_results": {"notes": ["The cheapest pair that stays exchanged is B–Ti (3.87 Å), whose exchange takes 7.62 eV.", "The mean distance to the atoms that were nearest to each site goes from 1.81 to 2.56 Å with Ti on B's site and from 2.38 to 2.39 Å with B on Ti's site. The distances that shorten by 0.4 Å or more, to under 3.6 Å, are 1 B–Ti from 3.05 to 2.35 Å, 1 Ti–Ti from 3.85 to 3.11 Å, 3 B–B from 2.35 to 1.77 Å, 1 B–Ti from 3.26 to 2.51 Å, 1 Ti–Ti from 3.84 to 3.32 Å, 1 B–Ti from 3.97 to 2.59 Å and 10 more, which may include new bonds. Besides, 2 B and 1 Ti move by 0.8 to 1.7 Å.", "A learned potential (PET-OMat) gave DFT its first guess, and found no other low minimum by pushing the atoms around this pair, leaving aside any in which it goes back. B–Ti (2.35 Å), B–Ti (2.38 Å) and B–Ti (2.55 Å) don't count, since on relaxing one of the two atoms goes back to its own site. Further pairs were relaxed only with that potential, which puts B–Ti (4.15 Å), B–Ti (4.08 Å), B–Ti (3.97 Å) and B–Ti (3.84 Å) higher, though it can misrank them."]}, "run_times": {"this_property": ["The learned potential PET-OMat, relaxations of a supercell with an antisite pair, 2 runs (96 atoms): 36 s (3 defect positions) and 64 s (5 defect positions) on 16 vCPUs.", "r²SCAN relaxation in a fixed cell, 5 runs (96 atoms, 3×3×3 k-mesh): from 10 min (6 steps) to 43 min (15 steps) on 16 vCPUs, summing to 2.3 h.", "r²SCAN single point, 9 runs: from 4 s (8 atoms, 2,304 k-points) to 17 min (96 atoms, 3×3×3 k-mesh, spin-polarised) on 16 vCPUs, summing to 93 min.", "r²SCAN single point (8 atoms, 324 k-points): 3 s on 4 vCPUs (AMD EPYC).", "r²SCAN single point (96 atoms, 192 k-points): 33 min on 32 vCPUs (Intel Xeon).", "Together these used 79 vCPU-hours.", "Its runs, timed or not, include those on the perfect crystal."]}}